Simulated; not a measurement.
{"kind": "the pinning of a ferroelectric domain wall by a point defect", "material": "PbTiO₃", "phase": "the tetragonal perovskite (P4mm), whose non-polar parent is cubic", "condition": "on its own relaxed lattice", "wall": "head-to-tail 90° wall on (101)", "defect": "F in place of O, with a charge of +1", "site": "at (0.5, 0.5, 0) of the non-polar parent's cell", "method": "Plane-wave PAW DFT at 0 K, with no applied field and no zero-point energy, in our DFT code, whose builds are named with the runs below. The main method is r²SCAN+rVV10, on whose forces the structures were relaxed. The periodic cell has 260 sites and two walls, and is 37 Å long. Its vectors are held at the clean cell's for each place. The defect repeats every 9.6 Å along the wall, one to 89 Å², and every energy is for that area. A uniform background balances its charge, with no correction. Its images make a charged sheet, whose field can attract a wall that is more polarisable than a domain. One wall was put at 7 places, 1.4 Å apart. At each, the defect began on its own site, wherever the switching had carried that, and its diffusion wasn't searched. Deep in a domain the defect lies 11.3 Å or more from either wall. Each time DFT relaxed it, the learned potential PET-MAD then relaxed 11 shaken copies, and DFT tried the lowest other forms that it found, and those from the wall's other places, if any. These walls slide easily, so each was held in place by one weighted sum of the polar shifts about it, with steps that PET-MAD proposed, and the barriers are read from those seven energies, which makes them lower bounds. At the lowest place the wall was then let go. The values in r²SCAN, PBEsol, LDA and HSE06 are single points on the main method's structures, which tend to agree better than separate relaxations would. In one test such points' barriers in the LDA and HSE06 changed by 15 mJ/m² with the cell's length, which is more than this wall's whole barrier, so those aren't given. Our DFT code's energies are on a shifted 2×2×1 k-mesh, at a cutoff of 540 eV (510 in HSE06). Its search for lower electronic states was on for each of those points, which were closed shells, without spin.", "numerical_checks": "For 55 cases in AlN, GaN and ZnO, a cell of 1.5 or 2 times the area, with longer columns, changed 54 bindings by 0.012 eV on average (7% of their mean size, and 0.15 eV at most, though some under 0.04 eV rose by half or more), and one by 0.22 eV, or 46% (GaN's N vacancy with a charge of +3, which took another form in the wider cell). But the barrier through the defect, less the clean wall's, fell in 46 of the 47 that have one, on average by about 100% of its mean size, and in nine enough to change its sign. For three defects in PbTiO₃, at 2.25 times the area, those two changes were 27% and 87%. For six at HfO₂'s Pbca wall, at twice the area, they were 7% and 104%, and for a charged vacancy the second changed sign. At another of HfO₂'s (010) walls three bindings fell by 8 to 38%, most for a charged vacancy that had held the wall partway through a step. So barriers, and such bindings, hold only for the cell that is named. Other walls of fluorites, and the niobates, hadn't been compared so. In 16 cases VASP's bindings on the same structures differed by 4% on average. Three times as many shaken copies changed none of 15 defects in AlN, HfO₂ and PbTiO₃ by over 1 meV, but shakes can miss a lower form altogether. Only fluorites can have had such starts, and the method says if they did. ", "series": ["The head-to-tail 90° wall on (101), in PbTiO₃, on its own relaxed lattice, with a defect at (0.5, 0.5, 0) of the non-polar parent's cell, in a supercell of 260 sites, changing the defect"], "lab_check": "No measured barrier or binding energy was found, nor any directly measured wall energy, so those are unchecked. The check on walls' widths was missed. In the main method PbTiO₃'s 90° wall has a width 2ξ of 3.5 Å, against 10 to 15 Å imaged at room temperature (65 to 77% less), and its energy of 70 mJ/m² is 40% above an estimate from those images (both as quoted in arXiv:cond-mat/0109257). Its 180° wall on SrTiO₃'s lattice goes from −90% to +90% in 1.4 cells, against 2 to 3 (arXiv:2209.01912). BaTiO₃'s 90° wall couldn't be compared, since its unstrained tetragonal phase is unstable at 0 K. PbTiO₃'s c/a is 1.086 in the main method and 1.167 in plain r²SCAN, against 1.064 at room temperature (2 and 10% more; doi:10.1107/S2052520616005114). Fe paired with an oxygen vacancy pins walls more than Nb does, as the hardening of PZT suggests (PMC5458888).", "doubts": ["Some of these results are doubtful; see the notes after them."], "frame": "The wall lies in the xy plane, with the domain A above it and B below, and a step moves it upwards, so that B grows. From the non-polar parent, A's cations are shifted against its anions towards +x, and B's towards −x, and at a 90° wall both towards +z as well. A row is a line of atoms along x.", "meanings": "The binding energy is how far the lowest of the wall's places lies below the defect deep in the domain that it prefers. It's about zero or negative for a defect that repels the wall. The highest climb is the largest rise from any place to a later one as the wall passes, where steps beyond those calculated are taken to have the clean barrier.", "binding_energy_eV": {"r²SCAN+rVV10": 0.224, "r²SCAN": 0.228, "PBEsol": 0.188, "LDA": 0.178, "HSE06": 0.24}, "energy_deep_in_B_less_that_deep_in_A_eV": {"r²SCAN+rVV10": 0.012, "r²SCAN": 0.01, "PBEsol": 0.03, "LDA": 0.053, "HSE06": 0.006}, "clean_wall's_barrier_eV": {"r²SCAN+rVV10": 0.043, "r²SCAN": 0.047, "PBEsol": 0.047}, "highest_climb_to_pass_the_defect_upwards_and_downwards_eV": {"r²SCAN+rVV10": [0.279, 0.267], "r²SCAN": [0.285, 0.275], "PBEsol": [0.265, 0.235]}, "as_the_wall_passes": {"states": ["defect deep in A", "wall 2.8 Å below the defect", "wall 1.5 Å below the defect", "wall 0.1 Å above the defect", "wall 1.3 Å above the defect", "wall 2.8 Å above the defect", "wall 4.1 Å above the defect", "wall 5.6 Å above the defect", "defect deep in B"], "energies_eV": {"r²SCAN+rVV10": [0.0, -0.122, -0.179, -0.224, -0.145, -0.101, -0.037, -0.041, 0.012], "r²SCAN": [0.0, -0.123, -0.18, -0.228, -0.147, -0.104, -0.037, -0.044, 0.01], "PBEsol": [0.0, -0.108, -0.148, -0.188, -0.106, -0.068, -0.003, -0.016, 0.03], "LDA": [0.0, -0.088, -0.041, 0.011, 0.053], "HSE06": [0.0, -0.128, -0.24, -0.103, -0.043, 0.006]}}, "in_r²SCAN+rVV10": {"clean_wall_energy_mJ_per_m2": 69, "single_domain": {"lattice_Å": {"a": 3.875, "c": 4.21}, "change_of_polarisation_as_the_wall_passes_by_Berry_phases_µC_per_cm2": 142.2}, "deep_in_A": {"F in place of O": {"distances_to_the_nearest_counter_ions_Å": [1.98, 2.62, 2.81, 2.81, 2.86, 2.86], "Bader_charge": -0.8}, "furthest_move_of_a_host_atom": "Ti, by 0.37 Å"}, "deep_in_B": {"F in place of O": {"distances_to_the_nearest_counter_ions_Å": [2.08, 2.1, 2.66, 2.66, 3.24, 3.24], "Bader_charge": -0.81}, "furthest_move_of_a_host_atom": "Ti, by 0.16 Å"}, "at_the_lowest_of_the_wall's_places": {"F in place of O": {"distances_to_the_nearest_counter_ions_Å": [2.08, 2.35, 2.67, 2.67, 2.92, 2.92], "Bader_charge": -0.82}, "furthest_move_of_a_host_atom": "Ti, by 0.19 Å"}}, "from_the_last_filled_level_to_the_first_empty_one_on_the_k-mesh_deep_in_A_deep_in_B_and_at_the_lowest_place_eV": {"r²SCAN+rVV10": [2.29, 2.32, 2.34], "HSE06": [3.18, 3.21, 3.24], "with_the_walls_and_no_defect": {"r²SCAN+rVV10": 2.36, "HSE06": 3.27}}, "structure_in_r²SCAN+rVV10": {"about": "The atoms within 3.9 Å of the defect at the lowest of the wall's places, in Å from it.", "atoms": ["F 0.000 0.000 0.000", "Ti -1.615 0.000 -1.317", "Ti 1.638 0.000 1.684", "Pb 1.294 2.043 -1.120", "Pb 1.294 -2.043 -1.120", "O -1.285 -1.915 -1.422", "O -1.285 1.915 -1.422", "O 1.400 1.924 1.361", "O 1.400 -1.924 1.361", "O 0.188 0.000 -2.793", "O 0.067 0.000 2.808", "O 2.823 0.000 0.014", "O -2.856 0.000 -0.011", "Pb -1.185 1.958 1.807", "Pb -1.185 -1.959 1.807", "O 0.017 3.887 -0.049", "O 0.017 -3.887 -0.049", "O -2.669 0.000 -2.843"]}, "notes_on_the_results": {"doubts": ["The potential steps by 0.14 V at the wall, and the periodic cell distorts that, which can move this charged defect's energies by about 0.07 eV."]}, "run_times": ["r²SCAN+rVV10 relaxation of the unit cell in our DFT code, with starts or steps proposed by the learned potential PET-MAD, and its Berry phases (5 atoms): 31 s on 8 vCPUs (AMD EPYC).", "r²SCAN+rVV10 relaxations and elastic bands of a clean wall in our DFT code, with starts or steps proposed by the learned potential PET-MAD (65 atoms): 1,743 s on 8 vCPUs (AMD EPYC).", "r²SCAN+rVV10 single points in our DFT code, with a search for lower electronic states (65 atoms): 338 s on 8 vCPUs (AMD EPYC).", "r²SCAN+rVV10 relaxations of the clean wall in the defect's cell, in our DFT code, with starts or steps proposed by the learned potential PET-MAD (260 atoms): 1,475 s on 32 vCPUs (AMD EPYC).", "r²SCAN+rVV10 relaxations of the defect with the wall at one place, in our DFT code, with starts or steps proposed by the learned potential PET-MAD, 10 runs (260 atoms): 611 to 3,396 s each on 16 vCPUs (AMD EPYC, AMD EPYC 9755, Intel Xeon, Intel Xeon 6975P-C, Intel Xeon Platinum 8259CL).", "r²SCAN+rVV10 relaxations in our DFT code, where the defect's forms at the wall's places differed, from each other's: 24 s on 16 vCPUs (Intel Xeon).", "r²SCAN+rVV10 single points in our DFT code, with a search for lower electronic states, 2 runs (260 atoms): 1,454 to 5,369 s each on 16 vCPUs (AMD EPYC, Intel Xeon).", "r²SCAN single points in our DFT code, with a search for lower electronic states, 2 runs (260 atoms): 1,357 to 9,975 s each on 16 vCPUs (AMD EPYC, Intel Xeon).", "PBEsol single points in our DFT code, with a search for lower electronic states, 2 runs (260 atoms): 357 to 812 s each on 16 vCPUs (AMD EPYC).", "LDA single points in our DFT code, with a search for lower electronic states, 2 runs (260 atoms): 306 to 802 s each on 16 vCPUs (AMD EPYC, Intel Xeon).", "HSE06 single points in our DFT code, with a search for lower electronic states (260 atoms): 188 s on one H200.", "HSE06 single points in our DFT code, with a search for lower electronic states (260 atoms): 9,380 s on 32 vCPUs (Intel Xeon)."]}